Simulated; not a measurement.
{"formula": "SmPt4In", "space_group": "F-43m", "property": "electric field gradients and quadrupole couplings", "method": {"name": "r²SCAN", "program": "our DFT code", "known_error": "These runs use's own PAW data, which differ from the ground state's."}, "notes": ["The gradients are for atoms at rest. Vzz is the tensor's principal value of largest size.", "Spin–orbit coupling is left out, which can move the gradients at and beside Pt and In. In our tests it moved some heavy elements' by next to nothing, and Bi's in Bi₂Se₃ by over half.", "We haven't compared a gradient at Pt with measurement, so the known error doesn't cover it.", "In our tests on five metals of lanthanides with 4f in the core, each relaxed in both codes, our DFT code's and VASP's gradients at atoms other than the lanthanide and Pt differed by up to a quarter, and small ones and their asymmetries by more.", "The remaining notes are on the crystal's structure and ground state.", "Sm is calculated as trivalent, with its 4f electrons held in the core, so their moment and levels are left out. Its PAW file is pslibrary's, regenerated with an added f projector that was set by agreement with VASP.", "The ground state's values with spin–orbit coupling are our DFT code's without it, plus the changes that VASP finds in r²SCAN, since our DFT code can't add it with our PAW files that hold 4f electrons in the core."], "values": {"sites": {"Sm": {"Vzz_1e21_V_per_m2": 0.0}, "Pt": {"Vzz_1e21_V_per_m2": -30.7, "asymmetry": 0.0, "Vzz_axis": "along ⟨111⟩"}, "In": {"Vzz_1e21_V_per_m2": 0.0}}}, "structure": {"cell": {"a": 7.623}, "sites": [["Sm", "4a", 0, 0, 0], ["Pt", "16e", 0.6245, 0.6245, 0.6245], ["In", "4c", 0.25, 0.25, 0.25]], "relaxed_in": "r²SCAN", "starting_structure": "a calculated one from the Materials Project"}, "ground_state": {"method": "r²SCAN", "program": "our DFT code", "energy_above_hull_meV_per_atom": 0, "magnetic_order_without_4f_moments": "none"}, "notes_on_the_results": {"notes": ["Among the atoms of Pt, Vzz lies along 4 different directions.", "By Löwdin's projections in our DFT code, Pt's d orbitals hold 8.98 electrons, and dxy + dx²−y² − (dxz + dyz)/2 − dz² is +0.12, with z along the axis of Vzz. These counts move charge from anions to cations, so they compare only between sites with like neighbours, and to about 0.03 electron. A positive imbalance makes Vzz more positive, but uneven p orbitals, which aren't counted, often outweigh it.", "The gradient at Pt is what is left of large parts that cancel."]}, "run_times": {"this_property": ["Our DFT code, r²SCAN single point with electric field gradients (6 atoms, 15×15×15 k-mesh): 22 s on 4 vCPUs (Intel Xeon).", "Our DFT code, r²SCAN single point with electric field gradients on a coarser k-mesh as a check (6 atoms, 12×12×12 k-mesh): 25 s on 4 vCPUs (Intel Xeon).", "Our DFT code, r²SCAN single point (6 atoms, 9×9×9 k-mesh): 14 s on 4 vCPUs (AMD EPYC).", "Together these used 4.1 vCPU-minutes."]}}